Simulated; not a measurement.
{"formula": "LaMgGe", "space_group": "Pnma", "property": "magnetic ground state among collinear orders", "method": {"name": "r²SCAN", "program": "dft", "known_error": "On metals with no moment on V to Ni or in an f shell in our tests, it told rightly whether a magnet has a net moment or is an antiferromagnet in 4 of 7, gave moments to 7 of 18 that have no magnetic order, and made weak magnets' moments several times too large. Its competing phases and elements may have used any of our builds. Put on one zero, their energies agreed within 0.13 meV per atom in nine of ten, but about one magnetic run in fifty ended in another state."}, "notes": ["The moments are spins alone, and a site's is that within a sphere whose radius is about 0.4 of its atom's shortest bond."], "caution": "Some of these results are doubtful; see the notes after them.", "values": {"magnetic_order": "ferromagnetic", "kind_of_order_is_decided_in_this_method": false, "net_moment_μB_per_formula_unit": 0.77, "magnetisation_T": 0.12, "site_moments_μB": {"La": 0.27, "Mg": 0.04, "Ge": -0.04}, "spin_polarisation_at_fermi_level_percent": -12, "list_of_orders": [{"order": "parallel spins", "energy_meV_per_magnetic_atom": 0}, {"order": "spins opposed in half of the La–La pairs at 4.04 Å and none at 6.19 Å", "energy_meV_per_magnetic_atom": 6.0}, {"order": "spins opposed in half of the La–La pairs at 4.04 Å and all at 6.19 Å", "energy_meV_per_magnetic_atom": 7.2}, {"order": "no moments", "energy_meV_per_magnetic_atom": 14.3}]}, "structure": {"cell": {"a": 7.636, "b": 4.416, "c": 8.877}, "sites": [["La", "4c", 0.0201, 0.25, 0.1748], ["Mg", "4c", 0.1449, 0.25, 0.5585], ["Ge", "4c", 0.2785, 0.25, 0.8817]], "relaxed_in": "r²SCAN", "starting_structure": "a calculated one from the Alexandria database"}, "ground_state": {"method": "r²SCAN", "program": "dft", "energy_above_hull_meV_per_atom": 10}, "notes_on_the_results": {"notes": ["By their coarse meshes of k-points, the list's energies can be several meV off.", "The polarisation is averaged over about 0.1 eV, and is negative since it favours the minority spin.", "The magnetic order is undecided, since the lowest states are too close to rank with confidence. One of them has opposed spins and no net moment, and the values are for another. DFT often gives a metal weak moments that the real one lacks, so this one's may not be real.", "This is the lowest state found from 12 collinear starts. The list's distances and energies, per La, are from rougher runs with fewer k-points, on the structure relaxed from parallel spins. With the two compared states relaxed and with the full k-points, the best other state lies 3.2 meV per La higher."]}}